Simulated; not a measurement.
{"formula": "C2H4LiN5O6", "space_group": "C2/c", "property": "effective masses", "method": {"name": "r²SCAN+rVV10 without spin–orbit coupling or phonons, as the bare bands' conductivity masses, averaged over each edge's carriers at 300 K", "program": "The DFT code and BoltzTraP2 26.3.1"}, "notes": ["A carrier's mass is the harmonic mean over directions.", "The distance to the next band is the least at one k-point, among the states within 0.1 eV of the edge.", "A density-of-states mass gives the effective density of states at 300 K, and can lie under the conductivity mass where a band isn't parabolic.", "Coordinates of k are in the reciprocal axes of the conventional cell.", "The remaining notes are on the crystal's structure and ground state.", "The gap in r²SCAN+rVV10 is typically 20 to 30% too narrow, by our tests."], "caution": "Some of these results are doubtful; see the notes after them.", "structure": {"cell": {"a": 15.134, "b": 8.281, "c": 6.155, "beta": 113.89}, "sites": [["Li", "4e", 0, 0.0623, 0.25], ["C", "8f", 0.0694, 0.4265, 0.2676], ["O", "8f", 0.0834, 0.0906, 0.6612], ["O", "8f", 0.1748, 0.2303, 0.2706], ["O", "8f", 0.2216, 0.4811, 0.3025], ["N", "4e", 0, 0.3223, 0.25], ["N", "8f", 0.046, 0.4174, 0.7617], ["N", "8f", 0.1623, 0.3748, 0.2824], ["H", "8f", 0.0836, 0.2037, 0.7076], ["H", "8f", 0.1504, 0.0649, 0.6952]], "relaxed_in": "r²SCAN+rVV10", "starting_structure": "a calculated one from the Materials Cloud three-dimensional crystals database, as copied in the data set Massive Atomic Diversity"}, "values": {"electron_mass_mₑ": 4.6, "electron_masses_by_direction_mₑ": {"at 2° from the normal to the bc plane": 1.9, "at 2° from c": 16, "along b": 17}, "electron_density_of_states_mass_mₑ": 9.5, "effective_density_of_conduction_states_at_300_K_per_cm3": 7.4e+20, "conduction_bottom_at": "near k = (0.36, 0, −0.41)", "distance_to_the_next_conduction_band_eV": 0.0, "hole_mass_mₑ": 11, "hole_masses_by_direction_mₑ": {"at 9° from the normal to the ab plane": 6.1, "at 9° from a": 15, "along b": 19}, "hole_density_of_states_mass_mₑ": 9.4, "effective_density_of_valence_states_at_300_K_per_cm3": 7.3e+20, "valence_top_at": "zone-boundary point k = (1, 0, 0)", "distance_to_the_next_valence_band_eV": 0.04}, "ground_state": {"method": "r²SCAN+rVV10", "program": "dft", "energy_above_hull_meV_per_atom": 488, "magnetic_order": "none"}, "notes_on_the_results": {"on_the_method": {"known_error": "We have no test on bands as narrow as its electrons' and holes', whose masses depend strongly on the functional, and whose real carriers often hop as small polarons."}}, "run_times": {"this_property": ["r²SCAN+rVV10 single point with band energies, 7 runs (36 atoms, 30 k-points): from 9 s (bands at 1 k-point) to 85 s (bands at 320 k-points) on 16 vCPUs (Intel Xeon), summing to 3.7 min.", "BoltzTraP2, band interpolation and Boltzmann transport (36 atoms, 12 bands, 814 irreducible k-points): 22 s on 4 vCPUs (AMD EPYC).", "Together these used 61 vCPU-minutes."]}}